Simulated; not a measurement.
{"formula": "Sc5HfGa3", "space_group": "P6_3/mcm", "property": "Bader charges", "method": {"name": "r²SCAN, with Bader's analysis of the density", "program": "our DFT code", "known_error": "In our tests on over 100 crystals, our DFT code's and VASP's mean charges of an element differed by 0.01 e in the median, and by about 0.3 e at most, in perchlorates, where our DFT code's match a calculation with all the electrons."}, "notes": ["Sites are numbered by element in the order of the structure's list, and are given only where an element's atoms differ by 0.05 e or more.", "A Bader charge is not an oxidation state: in a salt it's usually smaller, and in an alloy it also counts how the atoms share the space.", "Our own script averages the atoms' charges, and gives any maximum of the density on a bond between two like atoms of a non-metal or metalloid to those atoms.", "Electrons between the atoms, as in an electride, count as an atom's unless the density has a maximum there.", "The values leave out spin–orbit coupling."], "caution": "The crystal's structure or ground state is in some doubt; see the notes after the results.", "values": {"mean_charges_e": {"Sc": 1.25, "Hf": 0.5, "Ga": -2.25}, "charges_of_unlike_sites_e": {"Sc1": 1.17, "Sc2": 1.3}, "mean_basin_volumes_Å3": {"Sc": 13.3, "Hf": 20.9, "Ga": 31.2}}, "structure": {"cell": {"a": 8.302, "c": 6.065}, "sites": [["Sc", "4d", "1/3", "2/3", 0], ["Sc", "6g", 0.3321, 0, 0.25], ["Hf", "2b", 0, 0, 0], ["Ga", "6g", 0.6676, 0, 0.25]], "relaxed_in": "r²SCAN", "starting_structure": "a calculated one from the Alexandria database"}, "ground_state": {"method": "r²SCAN", "program": "our DFT code", "energy_above_hull_meV_per_atom": 37, "magnetic_order": "ferromagnetic", "kind_of_order_is_decided_in_this_method": false}, "notes_on_the_results": {"notes": ["The remaining notes are on the crystal's structure and ground state.", "The magnetic order is undecided, since the lowest states are too close to rank with confidence. DFT often gives a metal weak moments that the real one lacks, so this one's may not be real."]}, "run_times": {"this_property": ["Our DFT code, r²SCAN single point with Bader charges (18 atoms, 288 k-points, spin-polarised): 51 s on 16 vCPUs (AMD EPYC)."]}}